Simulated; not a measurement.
{"formula": "CsEuS2", "space_group": "R-3m", "property": "surface energy and work function", "of": {"face": "(0 0 0 1)", "termination": "half a plane of Cs, with S at 2.51 Å beneath it as cut"}, "method": {"name": "r²SCAN+rVV10 on a slab", "program": "dft", "known_error": "In our r²SCAN tests on four faces of Fe and Ni, work functions were 0.25 to 1.0 eV too low, and Fe's mean surface energy matched measurement; other magnets' are untested."}, "notes": ["The slab was started in the crystal's magnetic order, and no other was tried at the face.", "Its f electrons can settle in other orbitals than the crystal's, which isn't checked directly. In our tests that moved a metal's surface energy by about 0.1 J/m², and made an oxide's far too high.", "The surface stress is rough: in our test on one face of a metal, it went from 0.8 to 1.9 N/m with the mesh and the thickness.", "The moments are sizes, for each element's outermost atoms, however deep those lie. Each is within a sphere whose radius is about 0.4 of its atom's shortest bond, so a change in that bond at the face changes the value by that alone.", "The cut leaves half of one plane on each side, and a face that ends in a whole plane can have very different values.", "The cut breaks 19.6 Cs–S (3.49 Å) bonds per nm², for the two new faces together.", "The slab is bare and stoichiometric. A learned potential (PET-OMat) chose its cut and starting positions, from which r²SCAN+rVV10 relaxed it. A reconstruction may have been missed, and no other thickness was tried.", "The remaining notes are on the crystal's structure and ground state.", "r²SCAN can make the volume of a compound of divalent Eu 5% too small. It also binds trivalent Eu too weakly, by about 0.6 eV for each Eu atom beyond its usual error, in our test against measurement."], "caution": "The crystal's structure or ground state is in some doubt; see the notes after the results.", "values": {"surface_energy_J_per_m2": 0.53, "work_function_eV": 1.82, "tensile_surface_stress_averaged_over_directions_N_per_m": 0.1, "outer_atoms_move_out_from_slab_middle_A": {"Cs": -0.32}, "moment_within_spheres_of_topmost_atoms_μB": {"Eu": 6.32}, "their_moment_within_spheres_in_the_crystal_μB": {"Eu": 6.32}}, "structure": {"cell": {"a": 4.202, "c": 23.8}, "sites": [["Cs", "3a", 0, 0, 0], ["Eu", "3b", 0, 0, 0.5], ["S", "6c", 0, 0, 0.2277]], "relaxed_in": "r²SCAN+rVV10", "starting_structure": "a calculated one from the Materials Project", "slab": {"atoms": 16, "thickness_A": 15.9, "surface_cell": {"a": 4.2, "b": 7.28, "gamma": 90.0}}}, "ground_state": {"method": "r²SCAN+rVV10", "program": "dft", "energy_above_hull_meV_per_atom": 30, "magnetic_order": "ferromagnetic", "kind_of_order_is_decided_in_this_method": false}, "notes_on_the_results": {"notes": ["The remaining notes are on the crystal's structure and ground state.", "Its Eu has a moment of about 6 μB, which marks it as trivalent, or nearly so. The real trivalent ion has no moment in its ground state, since its orbital moment, which is left out here, cancels its spin. r²SCAN+rVV10 also puts its one empty majority-spin 4f level at or just above the Fermi level, which closes any real gap or makes it far too narrow.", "The magnetic order is undecided, since the lowest states are too close to rank with confidence.", "r²SCAN puts europium's filled 4f states too high, which often closes a gap, and then makes its magnetic order unreliable. In that functional the crystal's electrons nearly fill whole bands, so the real one may well be a semiconductor.", "r²SCAN+rVV10 can choose the wrong magnetic order in a metal."]}, "run_times": {"this_property": ["The learned potential PET-OMat, first guess at the structure, which DFT may not use (4 atoms): 8 s on 4 vCPUs (AMD EPYC).", "The learned potential PET-OMat, screening and relaxations of candidate slabs, 3 runs (at most 96 atoms): from 19 s (1 face) to 2.0 min (13 faces) on 16 vCPUs, summing to 3.1 min.", "r²SCAN+rVV10 relaxation in a fixed cell, 3 runs (spin-polarised, cell with vacuum): from 29 s (16 atoms, 45 k-points, 4 steps) to 1.9 min (24 atoms, 25 k-points, 5 steps) on 16 vCPUs (AMD EPYC), summing to 3.0 min.", "r²SCAN+rVV10 single point, 6 runs (spin-polarised): from 31 s (4 atoms, 1,638 k-points) to 2.0 min (24 atoms, 49 k-points, cell with vacuum) on 16 vCPUs (AMD EPYC), summing to 5.9 min.", "Together these used 3.2 vCPU-hours.", "These runs were for 3 cuts of its faces together."]}}